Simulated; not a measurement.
{"formula": "CaTaPd6", "space_group": "P4/mmm", "property": "relaxed structure and formation energy", "method": {"name": "r²SCAN", "program": "dft", "known_error": "On alloys and other crystals with few anions or none in our tests, it missed measured formation enthalpies by 0.05 eV per atom and volumes by 1.5% on average. Its competing phases and elements may have used any of our builds. Put on one zero, their energies agreed within 0.13 meV per atom in nine of ten, but about one magnetic run in fifty ended in another state."}, "notes": ["A learned potential took the relaxation's first steps, and DFT finished it. No distortion of lower symmetry was looked for, except any that an order of spins or orbitals brings, so the crystal may be unstable against one.", "The values with spin–orbit coupling rest on a further run, with no atom moved. All the others leave it out.", "The hull is built from a list of measured and predicted phases of these elements, in the same method. Most of those were relaxed by a learned potential and then loosely by DFT, which in a few left the potential's cell as it was.", "In our tests the cohesive energies of 22 transition metals missed by 0.4 eV per atom on average, and a compound carries its elements' errors in proportion.", "The states at the Fermi level are averaged over about 0.1 eV.", "A label such as Pd1 counts that element's sites, in the structure's order.", "Our list of phases has no other structure of this formula, so none was compared."], "values": {"formation_energy_eV_per_atom": -0.562, "energy_above_hull_meV_per_atom": 0, "cohesive_energy_eV_per_atom": 4.89, "band_gap_eV": 0.0, "states_at_fermi_level_per_eV_per_atom": 0.24, "unenhanced_sommerfeld_coefficient_mJ_per_K2_per_mol_of_atoms": 0.58, "density_g_per_cm3": 11.09, "volume_Å3_per_atom": 16.08, "magnetic_order": "none", "formation_energy_with_spin_orbit_eV_per_atom": -0.559, "band_gap_with_spin_orbit_eV": 0.0, "states_at_fermi_level_with_spin_orbit_per_eV_per_atom": 0.25, "dimensions_of_bonding": 3, "is_polar": false, "nearest_neighbours_Å": {"Pd–Pd": 2.73, "Ta–Pd": 2.73, "Ca–Pd": 2.83}, "neighbours": {"Ca": "12 Pd (4 at 2.83 and 8 at 2.95 Å) [cuboctahedron]", "Ta": "12 Pd (8 at 2.73 and 4 at 2.83 Å) [cuboctahedron]", "Pd1": "4 Ca at 2.83 Å and 8 Pd at 2.95 Å [cuboctahedron]", "Pd2": "8 Pd at 2.73 Å and 4 Ta at 2.83 Å [cuboctahedron]", "Pd3": "2 Ta at 2.73 Å, 8 Pd (2 at 2.73, 4 at 2.83 and 2 at 2.95 Å) and 2 Ca at 2.95 Å [cuboctahedron]"}, "lowest_mixture_of_other_formulas": [{"formula": "CaPd2", "space_group": "Fd-3m", "share_of_atoms": 0.375, "formation_energy_eV_per_atom": -0.716, "structure_is_from": "the Materials Project"}, {"formula": "TaPd5", "space_group": "Cmmm", "share_of_atoms": 0.375, "formation_energy_eV_per_atom": -0.4, "structure_is_from": "Alexandria"}, {"formula": "TaPd3", "space_group": "I4/mmm", "share_of_atoms": 0.25, "formation_energy_eV_per_atom": -0.481, "structure_is_from": "the Materials Project"}], "energy_above_that_mixture_meV_per_atom": -23}, "structure": {"cell": {"a": 4.001, "c": 8.039}, "sites": [["Ca", "1a", 0, 0, 0], ["Ta", "1b", 0, 0, 0.5], ["Pd", "1c", 0.5, 0.5, 0], ["Pd", "1d", 0.5, 0.5, 0.5], ["Pd", "4i", 0, 0.5, 0.2691]], "relaxed_in": "r²SCAN", "before_relaxation": {"source": "a calculated one from the Alexandria database", "space_group": "P4/mmm", "cell": {"a": 4.035, "c": 8.11}, "sites": [["Ca", "1a", 0, 0, 0], ["Ta", "1b", 0, 0, 0.5], ["Pd", "1c", 0.5, 0.5, 0], ["Pd", "1d", 0.5, 0.5, 0.5], ["Pd", "4i", 0, 0.5, 0.2688]]}}, "notes_on_the_results": {"notes": ["The formation energy is relative to fcc Ca, bcc Ta and fcc Pd (ferromagnetic in r²SCAN, unlike the real metal; the moments lower that metal by about 10 meV per Pd atom).", "The relaxed crystal is itself among the listed phases, one from Alexandria.", "No lower state came from starting with parallel or opposed spins."]}, "run_times": {"relaxation_and_ground_state": ["The learned potential PET-MAD, first guess at the structure, which DFT may not use (8 atoms): 12 s on 4 vCPUs (AMD EPYC).", "r²SCAN single point, 10 runs: from 8 s (8 atoms, 294 k-points, light settings) to 23 s (16 atoms, 147 k-points, spin-polarised, light settings) on 4 vCPUs (AMD EPYC), summing to 2.3 min.", "r²SCAN single point, 2 runs (16 atoms, spin-polarised, light settings): 14 s (150 k-points) and 17 s (196 k-points) on 16 vCPUs (AMD EPYC).", "r²SCAN relaxation (8 atoms, 294 k-points, 6 steps): 22 s on 4 vCPUs (AMD EPYC).", "r²SCAN single point with band energies (8 atoms, 384 k-points, bands at 160 k-points): 15 s on 4 vCPUs (AMD EPYC).", "r²SCAN single point with density of states (8 atoms, 144 k-points, 1,152-point k-mesh for the density of states): 18 s on 4 vCPUs (AMD EPYC).", "r²SCAN+SOC single point with density of states (8 atoms, 144 k-points, 1,152-point k-mesh for the density of states): 19 s on 16 vCPUs (AMD EPYC).", "Together these used 27 vCPU-minutes."]}}